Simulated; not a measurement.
{"formula": "Nb5Pt3O", "space_group": "P6_3/mcm", "property": "orbital make-up of the electronic states", "method": {"name": "r²SCAN, with Löwdin's projections of the states", "program": "our DFT code", "known_error": "In our tests on 61 crystals, our DFT code and VASP agreed within 0.05 eV on a centre and 1 point on a share nine times in ten, but another choice of orbitals often changes a share by 10 to 60% of itself, and typically moves a centre by 0.1 eV, or by 0.3 for an early metal's d and 0.7 for a metal's p."}, "notes": ["Our DFT code projects the states on free atoms' orbitals, made orthogonal by Löwdin's method, and our own script averages over energy, so counts and shares are approximate.", "A shell's centre is the mean energy of the middle 80% of its filled states, over all its element's atoms, and its marks are the means around their 10% and 90% points. Its count includes its share of the bonds, so a formally empty shell has one too.", "What a shell has below the lowest energy that is counted, as in the 2s bands of N, O and F, is left out, so its count can be short.", "Energies are from the Fermi level, and states are counted down to −12 eV. A shell may have gaps between its marks, so its centre is a mean and needn't be a level. Weight in a distant band can pull a mark far out, and the centre too.", "Densities of states are of both spins, and are converged to about 5%, except beside narrow peaks and in dips. Those at the Fermi level are averaged over about 0.1 eV, so beside a steep edge they take in its tail.", "The rest of the states lies in shells that aren't named, such as most elements' outer s, or in no orbital, as between the atoms. Most metals' empty p shells aren't projected on, so their neighbours' counts and shares take in part of that weight.", "These states are calculated without spin–orbit coupling, which would split Pt 5d."], "values": {"filled_shells": {"Nb 4d": {"electrons_per_atom": 4.1, "centre_eV": -2.64, "lower_mark_eV": -6.1, "upper_mark_eV": -0.3}, "Pt 5d": {"electrons_per_atom": 8.7, "centre_eV": -4.27, "lower_mark_eV": -5.6, "upper_mark_eV": -2.1}, "O 2p": {"electrons_per_atom": 4.9, "centre_eV": -7.05, "lower_mark_eV": -8.3, "upper_mark_eV": -4.3}}, "states_at_the_fermi_level_per_eV_per_atom": 0.74, "mean_states_per_eV_per_atom_in_ranges_from_the_fermi_level": {"−1.5 to 0 eV": 0.79, "−0.3 to 0 eV": 0.98, "0 to 0.3 eV": 0.38, "0 to 1.5 eV": 0.63}, "shares_at_the_fermi_level_percent": {"Nb 4d": 76, "Pt 5d": 17, "O 2p": 1, "the rest": 6}, "states_at_the_fermi_level_per_eV_per_atom_of_its_element": {"Nb 4d": 1.0, "Pt 5d": 0.36, "O 2p": 0.093}}, "structure": {"cell": {"a": 7.997, "c": 5.035}, "sites": [["Nb", "4d", "1/3", "2/3", 0], ["Nb", "6g", 0.237, 0, 0.25], ["Pt", "6g", 0.5957, 0, 0.25], ["O", "2b", 0, 0, 0]], "relaxed_in": "r²SCAN", "starting_structure": "a calculated one from the Materials Project"}, "ground_state": {"method": "r²SCAN", "program": "our DFT code", "energy_above_hull_meV_per_atom": 26, "magnetic_order": "none"}, "notes_on_the_results": {"notes": ["Within 1.5 eV of the Fermi level the density of states, per eV and atom and averaged over about 0.1 eV, is highest (1.11) at −0.10 eV. It stays above half of that from −0.88 to +0.08 eV. Within 1.5 eV of the Fermi level it is lowest (0.31) at +0.25 eV."]}, "run_times": {"this_property": ["Our DFT code, r²SCAN single point with density of states (18 atoms, 175 k-points, 1,300-point k-mesh for the density of states): 24 s on 16 vCPUs (AMD EPYC)."]}}